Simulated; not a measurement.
{"formula": "NbVZn4", "space_group": "F-43m", "property": "relaxed structure and formation energy", "method": {"name": "r²SCAN", "program": "dft", "known_error": "On magnetic metals in our tests, it missed measured formation enthalpies by 0.08 eV per atom and volumes by 2% on average. Its competing phases and elements may have used any of our builds. Put on one zero, their energies agreed within 0.13 meV per atom in nine of ten, but about one magnetic run in fifty ended in another state."}, "notes": ["A learned potential took the relaxation's first steps, and DFT finished it. No distortion of lower symmetry was looked for, except any that an order of spins or orbitals brings, so the crystal may be unstable against one.", "The hull is built from a list of measured and predicted phases of these elements, in the same method. Most of those were relaxed by a learned potential and then loosely by DFT, which in a few left the potential's cell as it was.", "In our tests the cohesive energies of 22 transition metals missed by 0.4 eV per atom on average, and a compound carries its elements' errors in proportion.", "The states at the Fermi level are averaged over about 0.1 eV.", "The formation energy is relative to bcc Nb, bcc V and hcp Zn.", "Our list of phases has no other structure of this formula, so none was compared.", "r²SCAN can give a metal moments that are too large, or that the real one lacks, and can choose the wrong order."], "values": {"formation_energy_eV_per_atom": -0.116, "energy_above_hull_meV_per_atom": 60, "cohesive_energy_eV_per_atom": 2.95, "band_gap_eV": 0.0, "states_at_fermi_level_per_eV_per_atom": 0.8, "unenhanced_sommerfeld_coefficient_mJ_per_K2_per_mol_of_atoms": 1.87, "density_g_per_cm3": 7.87, "volume_Å3_per_atom": 14.26, "magnetic_order": "ferrimagnetic", "kind_of_order_is_decided_in_this_method": true, "net_moment_μB_per_formula_unit": 0.73, "dimensions_of_bonding": 3, "is_polar": false, "nearest_neighbours_Å": {"Zn–Zn": 2.47, "Nb–Zn": 2.9, "V–Zn": 2.9}, "neighbours": {"Nb": "12 Zn at 2.90 Å and 4 V at 3.03 Å", "V": "12 Zn at 2.90 Å and 4 Nb at 3.03 Å", "Zn": "6 Zn (3 at 2.47 and 3 at 2.48 Å), 3 V at 2.90 Å and 3 Nb at 2.90 Å [icosahedron]"}, "lowest_mixture_of_other_formulas": [{"formula": "NbZn2", "space_group": "P6_3/mmc", "share_of_atoms": 0.5, "formation_energy_eV_per_atom": -0.232, "structure_is_from": "the Materials Project"}, {"formula": "VZn2", "space_group": "I4/mmm", "share_of_atoms": 0.5, "formation_energy_eV_per_atom": -0.12, "structure_is_from": "Alexandria"}], "energy_above_that_mixture_meV_per_atom": 60}, "structure": {"cell": {"a": 6.994}, "sites": [["Nb", "4a", 0, 0, 0], ["V", "4c", 0.25, 0.25, 0.25], ["Zn", "16e", 0.6247, 0.6247, 0.6247]], "relaxed_in": "r²SCAN", "before_relaxation": {"source": "a calculated one from the Alexandria database", "space_group": "F-43m", "cell": {"a": 7.035}, "sites": [["Nb", "4a", 0, 0, 0], ["V", "4c", 0.25, 0.25, 0.25], ["Zn", "16e", 0.6247, 0.6247, 0.6247]]}}, "run_times": {"relaxation_and_ground_state": ["The learned potential PET-OMat, first guess at the structure, which DFT may not use (6 atoms): 8 s on 4 vCPUs (AMD EPYC).", "r²SCAN single point (6 atoms, 5×5×5 k-mesh, spin-polarised): 12 s on 4 vCPUs (AMD EPYC).", "r²SCAN relaxation (6 atoms, 432 k-points, spin-polarised, 5 steps): 16 s on 4 vCPUs (AMD EPYC).", "r²SCAN single point, 7 runs: from 6 s (6 atoms, 8×8×8 k-mesh, light settings) to 36 s (24 atoms, 128 k-points, spin-polarised, light settings) on 4 vCPUs (AMD EPYC), summing to 1.7 min.", "r²SCAN single point, 2 runs (spin-polarised, light settings): 8 s (12 atoms, 256 k-points) and 18 s (24 atoms, 128 k-points) on 16 vCPUs (AMD EPYC).", "r²SCAN single point with band energies (6 atoms, 1,024 k-points, bands at 96 k-points, spin-polarised): 31 s on 4 vCPUs (AMD EPYC).", "Together these used 18 vCPU-minutes."]}}